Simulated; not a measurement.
{"formula": "Pb2(SO4)F2", "space_group": "C2/c", "property": "surface energy and band edges", "of": {"face": "(3 1 -1)", "termination": "PbO3F, with S at 0.21 Å beneath it as cut"}, "method": {"name": "r²SCAN on a slab, with HSE06 for the band edges that are marked so", "program": "dft", "known_error": "In our tests on ten faces, ionisation energies were on average 0.4 eV off in HSE06 and 0.8 in r²SCAN, and up to 1.1 and 1.7 too low (MgO), and seven faces' affinities 0.3 and 0.4 eV off on average, and up to 0.9 and 1.2; the surface energy is untested."}, "notes": ["The cut breaks 7.4 Pb–F (2.47 to 2.63 Å), 4.9 Pb–O (2.54 to 2.82 Å) and 2.5 S–O (1.49 Å) bonds per nm², for the two new faces together.", "The slab is bare and stoichiometric. A learned potential (PET-OMat) chose its cut and starting positions, from which r²SCAN relaxed it, with its middle held. A reconstruction may have been missed.", "The remaining notes are on the crystal's structure and ground state.", "The gap in r²SCAN is typically 20 to 30% too narrow, by our tests.", "With spin–orbit coupling a gap in r²SCAN is usually too narrow, so it needn't be nearer the real one than the gap without."], "caution": "Some of these results are doubtful; see the notes after them.", "values": {"surface_energy_J_per_m2": 0.33, "ionisation_energy_eV": 6.38, "electron_affinity_eV": 2.13, "ionisation_energy_hse06_eV": 6.91, "electron_affinity_hse06_eV": 1.86, "gap_at_face_eV": 4.25, "tensile_surface_stress_averaged_over_directions_N_per_m": 0.7, "outer_atoms_move_out_from_slab_middle_A": {"O": {"least": -0.19, "greatest": 0.33}, "F": -0.17, "Pb": -0.1}}, "structure": {"cell": {"a": 14.317, "b": 4.434, "c": 8.643, "beta": 107.91}, "sites": [["Pb", "8f", 0.155, -0.0118, 0.0765], ["S", "4e", 0, 0.5463, 0.25], ["O", "8f", -0.0054, 0.2562, 0.6077], ["O", "8f", 0.0899, 0.3609, 0.2874], ["F", "8f", 0.2471, 0.4677, 0.1209]], "relaxed_in": "r²SCAN", "starting_structure": "a measured one from the Crystallography Open Database", "slab": {"atoms": 108, "thickness_A": 19.2, "surface_cell": {"a": 9.63, "b": 9.71, "gamma": 60.7}}}, "ground_state": {"method": "r²SCAN", "program": "dft", "energy_above_hull_meV_per_atom": 0, "magnetic_order": "none"}, "notes_on_the_results": {"notes": ["Relaxing forms new S–O bonds of 1.49 Å in place of severed ones.", "It moves O atoms by up to 1.4 Å, so the values are of a face that has rearranged, and may no longer end as it was cut.", "The values leave out spin–orbit coupling, which takes the crystal's gap from 4.25 to 3.73 eV, and can move both band edges.", "Another cut of this face gives 0.32 J/m²."]}, "run_times": {"this_property": ["The learned potential PET-OMat, first guess at the structure, which DFT may not use (18 atoms): 8 s on 4 vCPUs (AMD EPYC).", "The learned potential PET-OMat, screening and relaxations of candidate slabs, 3 runs (at most 128 atoms): from 63 s (1 face) to 6.7 min (13 faces) on 16 vCPUs (AMD EPYC), summing to 9.3 min.", "r²SCAN relaxation in a fixed cell, 8 runs (cell with vacuum): from 19 s (36 atoms, 8 k-points, 7 steps) to 1.8 min (108 atoms, 4 k-points, 9 steps) on 16 vCPUs, summing to 7.1 min.", "r²SCAN single point, 10 runs (cell with vacuum): from 15 s (54 atoms, 15 k-points) to 1.9 min (108 atoms, 9 k-points) on 16 vCPUs, summing to 6.2 min.", "r²SCAN single point, 5 runs: from 20 s (18 atoms, 60 k-points) to 46 s (36 atoms, 6 k-points, cell with vacuum) on 4 vCPUs (Intel Xeon), summing to 2.5 min.", "r²SCAN single point with band energies, 4 runs (cell with vacuum): from 53 s (54 atoms, 15 k-points, bands at 26 k-points) to 2.2 min (108 atoms, 9 k-points, bands at 14 k-points) on 16 vCPUs (Intel Xeon), summing to 5.8 min.", "r²SCAN single point with band energies, 2 runs (18 atoms, bands at 1 k-point): 17 s (30 k-points) and 18 s (36 k-points) on 4 vCPUs (Intel Xeon).", "HSE06 single point with band energies (18 atoms, 30 k-points, bands at 3 k-points): 33 s on 16 vCPUs (Intel Xeon).", "HSE06 single point, 4 runs (cell with vacuum): from 57 s (36 atoms, 6 k-points) to 3.4 min (72 atoms, 4 k-points) on 16 vCPUs (Intel Xeon), summing to 7.6 min.", "Together these used 10 vCPU-hours.", "These runs were for 4 cuts of its faces together."]}}